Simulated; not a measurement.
{"series": "Knocking In, kicked with any ligands of its own, off amorphous InGaZnO₄, along the normal", "what_changes": "the face and its ending, and with them the slab", "about": "These values are gathered from the members' own records, and the series may have further members that aren't given here. A pair of members is compared in the methods that have both. The methods disagree on it if two put it in opposite orders, each by more than any stated margin, and it's otherwise too close to tell if one is within that margin. Signs are counted likewise. A percentage is null where the mean size is within the margin. Agreement between methods doesn't show that they're right.", "quantities": [{"quantity": "the least kick that takes it off, in eV", "methods_and_checks": ["Molecular dynamics in r²SCAN in VASP, on few k-points, with each threshold found to within 3%. Where surfaces are compared, each has one site, chosen for its few bonds to the host, and beside a foreign atom if any is. It needn't be the easiest site. A group's atoms all get the same velocity, and the threshold for a recoil of just one of them could be quite different. A sample was searched again in other functionals. Three thresholds in r²SCAN were checked against electron-beam damage. A threshold's largest part is the energy to free an atom, which was checked by 24 elements' cohesive energies, without zero-point or spin–orbit terms. In r²SCAN those are a mean of 0.36 eV (6%) off, and the differences between elements 0.51 eV (25%), of which 94% have the right sign. The three thresholds meet the marks that were set beforehand, and those differences miss theirs, of 20%. Neither check has a surface of this sort, so it's unchecked."], "members": [{"member": "a rearranged form of amorphous InGaZnO₄ with OH: In from atom 69, with 6 bonds to O", "note": "In(OH)₃ leaves. Its own record lists doubts.", "r²SCAN": 9.97}, {"member": "bare amorphous InGaZnO₄: In from atom 62, with 4 bonds to O", "note": "It probably has to squeeze past another atom.", "r²SCAN": 13.8}]}, {"quantity": "the frozen removal energy, in eV", "methods_and_checks": ["In VASP, on few k-points. The energy to take the kicked atoms far away with every atom frozen, theirs and the slab's, as single points on the r²SCAN structure. The slab and the free atoms are each neutral, and each the lowest that a few starting spins led to. The other methods start from r²SCAN's electronic states, and only rVV10 has long-range dispersion. Nothing relaxes, so it's more than a desorption energy. It can't be measured."], "members": [{"member": "a rearranged form of amorphous InGaZnO₄ with OH: In from atom 69, with 6 bonds to O", "note": "Its own record lists doubts.", "r²SCAN": 12.39, "r²SCAN+rVV10": 12.69, "PBEsol": 12.1, "RPBE": 10.17, "HSE06": 12.78}, {"member": "bare amorphous InGaZnO₄: In from atom 62, with 4 bonds to O", "r²SCAN": 10.32, "r²SCAN+rVV10": 10.56, "PBEsol": 10.94, "RPBE": 9.07, "HSE06": 10.08}], "agreement": {"margin": 0.1, "all methods": {"on_each_member's_sign": {"agree": 2, "disagree": 0}, "on_each_pair's_order": {"agree": 1, "disagree": 0}}, "r²SCAN+rVV10 against r²SCAN": {"on_each_member's_sign": {"agree": 2, "disagree": 0}, "on_each_pair's_order": {"agree": 1, "disagree": 0}, "mean_difference": 0.27, "mean_absolute_difference_as_percent_of_the_mean_size": 2.4, "mean_absolute_difference_in_changes_between_members_as_percent_of_their_mean_size": 2.9}, "PBEsol against r²SCAN": {"on_each_member's_sign": {"agree": 2, "disagree": 0}, "on_each_pair's_order": {"agree": 1, "disagree": 0}, "mean_difference": 0.165, "mean_absolute_difference_as_percent_of_the_mean_size": 4.0, "mean_absolute_difference_in_changes_between_members_as_percent_of_their_mean_size": 44.0}, "RPBE against r²SCAN": {"on_each_member's_sign": {"agree": 2, "disagree": 0}, "on_each_pair's_order": {"agree": 1, "disagree": 0}, "mean_difference": -1.74, "mean_absolute_difference_as_percent_of_the_mean_size": 15.3, "mean_absolute_difference_in_changes_between_members_as_percent_of_their_mean_size": 46.9}, "HSE06 against r²SCAN": {"on_each_member's_sign": {"agree": 2, "disagree": 0}, "on_each_pair's_order": {"agree": 1, "disagree": 0}, "mean_difference": 0.075, "mean_absolute_difference_as_percent_of_the_mean_size": 2.8, "mean_absolute_difference_in_changes_between_members_as_percent_of_their_mean_size": 30.4}}}]}